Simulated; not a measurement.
{"formula": "C15H12N2OS", "space_group": "P-1", "property": "band gap under pressure", "method": {"name": "r²SCAN+rVV10, from cells of slightly less and more volume with the shape and atoms relaxed, at 0 K", "program": "dft", "known_error": "In our tests of r²SCAN on nine mostly stiff crystals without moments, the gap's dE/d ln V was on average 1.0 eV from the measured one and its dE/dP 7 meV per GPa, though a soft crystal's error per GPa can be many times that."}, "notes": ["Its molecules, chains or layers are only weakly bound to one another, so the modulus, and any slope per GPa, is rough.", "The remaining notes are on the crystal's structure and ground state.", "In a crystal of molecules, the gap in r²SCAN+rVV10 was typically 35 to 45% narrower than by G₀W₀ in our tests."], "values": {"gap_slope_with_pressure_meV_per_GPa": -110, "gap_slope_with_log_volume_eV": 1.3, "least_direct_gap_slope_with_log_volume_eV": 1.25, "hydrostatic_bulk_modulus_GPa": 11.7}, "structure": {"cell": {"a": 6.382, "b": 9.5, "c": 10.118, "alpha": 85.35, "beta": 87.76, "gamma": 78.94}, "sites": [["C", "2i", 0.06, 0.3266, 0.0744], ["C", "2i", 0.1074, 0.2438, 0.9662], ["C", "2i", 0.0796, 0.16, 0.556], ["C", "2i", 0.0763, 0.9674, 0.725], ["C", "2i", 0.1422, 0.9837, 0.2519], ["C", "2i", 0.1388, 0.7923, 0.4204], ["C", "2i", 0.1523, 0.599, 0.5925], ["C", "2i", 0.1749, 0.4294, 0.2766], ["C", "2i", 0.1898, 0.2372, 0.4539], ["C", "2i", 0.1869, 0.0382, 0.6291], ["C", "2i", 0.2231, 0.3453, 0.1556], ["C", "2i", 0.2509, 0.864, 0.3242], ["C", "2i", 0.3178, 0.1802, 0.9375], ["C", "2i", 0.4337, 0.2842, 0.1242], ["C", "2i", 0.4815, 0.2021, 0.0156], ["H", "2i", 0.0191, 0.7712, 0.0968], ["H", "2i", 0.0715, 0.5331, 0.2531], ["H", "2i", 0.1035, 0.6222, 0.9038], ["H", "2i", 0.1582, 0.8729, 0.7821], ["H", "2i", 0.2277, 0.0412, 0.1777], ["H", "2i", 0.3231, 0.4453, 0.3178], ["H", "2i", 0.3526, 0.1138, 0.8544], ["H", "2i", 0.355, -0.0007, 0.6078], ["H", "2i", 0.4012, 0.6382, 0.4749], ["H", "2i", 0.4207, 0.826, 0.3095], ["H", "2i", 0.3543, 0.8467, 0.007], ["H", "2i", 0.4415, 0.6991, 0.8124], ["O", "2i", 0.3807, 0.2067, 0.4276], ["N", "2i", 0.0622, 0.3542, 0.3822], ["N", "2i", 0.2425, 0.6738, 0.4948], ["S", "2i", 0.3005, 0.4567, 0.6758]], "relaxed_in": "r²SCAN+rVV10", "starting_structure": "a measured one from the Crystallography Open Database"}, "ground_state": {"method": "r²SCAN+rVV10", "program": "dft", "energy_above_hull_meV_per_atom": 175, "band_gap_eV": 2.82, "magnetic_order": "none"}, "notes_on_the_results": {"notes": ["With 2% less and more volume (steps of 0.02 in ln V), and the shape and atoms relaxed, the pressure changes by +0.25 and −0.22 GPa, which is a bulk modulus of 11.7 GPa. Each 1% of volume changes a by 0.24%, b by 0.43% and c by 0.37%, and the angles too.", "The r²SCAN+rVV10 gap changes by −27 meV when squeezed and by +25 meV when stretched, so dE/d ln V is 1.30 eV and dE/dP is −110.3 meV per GPa.", "The least direct gap changes by −26 meV when squeezed and by +24 meV when stretched, so its dE/d ln V is 1.25 eV and its dE/dP is −106.3 meV per GPa.", "The remaining notes are on the crystal's structure and ground state.", "Its volume ends 6% smaller than in the measured structure from which it began. The calculation leaves out thermal and zero-point expansion."]}, "run_times": {"this_property": ["r²SCAN+rVV10 relaxation in a fixed cell, 11 runs (62 atoms, 72 k-points): from 32 s (1 step) to 3.5 min (9 steps) on 16 vCPUs (Intel Xeon), summing to 19 min.", "r²SCAN+rVV10 single point with band energies, 3 runs (62 atoms, 18 k-points, bands at 50 k-points): 19 to 24 s each on 16 vCPUs (Intel Xeon), summing to 65 s.", "Together these used 5.3 vCPU-hours."]}}